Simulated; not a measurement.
{"property": "XPS core-level shifts at a defect", "host": "rutile TiO₂", "formula": "TiO2", "space_group": "P4_2/mnm", "defect": "Y on a site of Ti", "symbol": "Y_Ti(-1)", "charge": -1, "series": ["Core-level shifts of the host's atoms around a guest on a site of Ti in rutile TiO₂"], "method": "Every value is calculated by DFT, and not measured, in the plane-wave PAW program VASP 6.6.1. The cell has 144 sites, on a lattice from r²SCAN in our DFT code, with one mean-value k-point, a cutoff of 410 eV and the PAW files O, Ti_sv and Y_sv. The start is the lowest state of this charge in an earlier search of many sites, shapes and spins, in r²SCAN and HSE06. Its relaxation is in the meta-GGA r²SCAN, as a closed shell. That state's bonds, charges and core levels are used to choose at most three atoms, within 5.5 Å of the defect. On that structure, r²SCAN, the screened hybrid HSE06 and the GGA PBEsol give each one's binding energy as the difference of two total energies (ΔSCF), without and with a whole core hole. Its electron leaves the cell, the valence electrons relax, and the atoms and the other core electrons are held. The hole has no spin, and there is no spin–orbit coupling. Such an energy holds a constant of the PAW file, so only its shift is given, from a reference in the same supercell. Our own code aligns each cell with the perfect one by its far atoms' core levels, and takes out the potential of a charged defect's images, as Kumagai and Oba's point charges (Phys. Rev. B 89, 195205) in the crystal's calculated static permittivity. Bader charges are from critic2, with the smooth valence density summed in the whole density's basins, so they can differ from all-electron ones. The warm-ups start from neutral atoms' density, which in a charged cell draws a harmless warning from VASP's mixer (BRMIX).", "definitions": "A positive shift is to a higher binding energy. It's that between two peaks of one sample, with one Fermi level, in the limit of few defects. A defect that moves the Fermi level also moves all the peaks together, which isn't counted. A charged defect's own potential is counted, with no screening by free carriers or by a nearby defect of the other sign. The initial-state part is from the Kohn–Sham core level in the ground state, and the screening part is the rest, which is negative where the electrons screen the hole better than at the reference. The final state is the one that an SCF with a closed shell reached, and there are no satellites, widths or intensities. Few atoms lie beside a dilute defect, so a shift doesn't show that its peak could be seen. A small v is a vacancy.", "lab_check": "This method missed its lab check, whose mark was a mean miss of 25%. On 36 shifts of a host's atom with one or two known bonds changed, r²SCAN's mean miss was 0.63 eV, or 56% of the measured shifts' mean size (59% in HSE06 and 52% in PBEsol). Of the 34 that were measured at 0.3 eV or more, it gave 33 the right sign and 1 almost no shift, but it gave the smaller shift of Si–H in silicon the wrong sign. All are lines of O, C, Si, Ge or As, so no metal's line was checked, and none was measured at a lone defect in a bulk crystal. They are of the same bond at a surface, at an interface or in a film, where its strain, screening and charge differ. Our shift was too large in 13 of the 14 where our defect was charged (mostly O–H), and too small in 15 of the 22 where it was neutral. On 6 shifts between two forms of a guest, mostly in heavily doped or implanted samples, r²SCAN's mean miss was 2.55 eV (89%), with every sign right. Most of that miss is from two shifts in SiO₂ between forms of opposite charge, which it made about 2.5 times too large.", "known_error": "In our tests in r²SCAN, a cell about twice as large moved 35 shifts at 16 charged defects by a mean 0.02 eV (1.5% of their mean size) and at most 0.08, and 12 shifts at 6 neutral ones by a mean 0.04 eV (6%) and at most 0.15, at a deep defect in silicon. A cutoff of 600 eV with harder PAW files for the light elements moved 20 shifts by a mean 0.01 eV (0.7%). Like atoms' core levels in the perfect cells differ by up to 0.04 eV, and mostly by under 0.01, so a shift of under 0.1 eV means little. Searching 47 defects again, with three times the random moves, found a state that was over 0.1 eV lower at 5 of their 154 stable charges (3%), all in oxides.", "notes": ["Y's own line isn't given, as this defect is the reference for Y's other forms in this crystal."], "lines": [{"line": "O 1s", "atom": "O5", "which": "the O whose bonds the defect changes most, or one of several such, which is on or near a site of its own, 2.2 Å from the nearest part of the defect", "neighbours_in_r²SCAN": "2 Ti at 1.89 to 1.90 Å and 1 Y at 2.19 Å", "Bader_charge_in_r²SCAN_e": -1.19, "against": "the line of O in the perfect crystal", "shift_eV": {"r²SCAN": -0.19, "HSE06": -0.22, "PBEsol": -0.16}, "agreement_between_methods": "The three methods agree on the sign. They span 0.06 eV, or 32% of their mean size.", "parts_in_r²SCAN_eV": {"initial_state": -0.32, "screening": 0.13}, "alignment_and_images_included_in_r²SCAN_eV": 0.02, "reference_sites_in_r²SCAN": [{"neighbours": "3 Ti at 1.95 to 1.98 Å", "Bader_charge_e": -1.17}]}, {"line": "Ti 2p", "atom": "Ti9", "which": "of the Ti at and around the defect, the one with the largest initial-state shift, which is on or near a site of its own, 3.0 Å from the nearest part of the defect", "neighbours_in_r²SCAN": "6 O at 1.89 to 2.00 Å", "Bader_charge_in_r²SCAN_e": 2.32, "against": "the line of Ti in the perfect crystal", "shift_eV": {"r²SCAN": -0.26, "HSE06": -0.29, "PBEsol": -0.24}, "agreement_between_methods": "The three methods agree on the sign. They span 0.05 eV, or 19% of their mean size.", "parts_in_r²SCAN_eV": {"initial_state": -0.32, "screening": 0.06}, "alignment_and_images_included_in_r²SCAN_eV": 0.02, "reference_sites_in_r²SCAN": [{"neighbours": "6 O at 1.95 to 1.98 Å", "Bader_charge_e": 2.34}]}], "structure_in_r²SCAN": {"shape": "One Y lies on a 6-fold site of Ti, with 6 O at 2.14 to 2.19 Å.", "largest_force_eV_per_Å": 0.03, "triplet_above_the_closed_shell_at_this_structure_and_k_point_eV": 2.38, "nearest_and_most_shifted_atoms": {"columns": "atom, x, y and z (Å from the defect's middle), Bader charge (e), and initial-state shift (eV; O 1s and Ti 2p) from its own site in the perfect crystal, or for one of the defect's own atoms from its reference", "rows": ["Y1 0.000 0.000 0.000 +2.23 –", "O2 1.507 -1.520 -0.001 -1.19 -0.16", "O3 -1.520 1.508 -0.001 -1.19 -0.16", "O4 0.955 0.953 -1.724 -1.19 -0.32", "O5 0.954 0.952 1.725 -1.19 -0.32", "O6 -0.964 -0.961 -1.718 -1.19 -0.31", "O7 -0.965 -0.961 1.718 -1.19 -0.31", "Ti8 -0.010 -0.005 3.034 +2.32 -0.32", "Ti9 -0.008 -0.003 -3.036 +2.32 -0.32", "O10 1.355 3.139 0.000 -1.19 +0.09", "O11 3.141 1.355 0.001 -1.19 +0.09", "O12 -1.369 -3.153 0.001 -1.19 +0.09", "O13 -3.155 -1.368 0.000 -1.19 +0.09", "Ti14 2.288 2.282 -1.485 +2.33 -0.04", "Ti15 2.285 2.283 1.487 +2.33 -0.04", "Ti16 -2.293 -2.291 -1.484 +2.33 -0.04"]}, "primitive_cell_Å": ["0.0000 0.0000 2.9532", "4.5962 0.0000 0.0000", "0.0000 4.5962 0.0000"], "supercell_matrix": [[3, 0, 2], [-3, 2, 0], [-3, 0, 2]], "nearest_image_Å": 12.8}, "run_times": ["r²SCAN relaxation in VASP, with core levels and a triplet's single point (144 atoms): 889 s on 16 vCPUs (AMD EPYC).", "r²SCAN relaxation of the perfect cell in VASP, with core levels and Bader charges (144 atoms): 364 s on 16 vCPUs (AMD EPYC).", "r²SCAN single point in VASP, and its Bader charges in critic2, 2 runs (144 atoms): 256 to 338 s each on 16 vCPUs (AMD EPYC).", "r²SCAN single points without a core hole and with each, in VASP, from a semilocal warm-up, 3 runs (144 atoms): 408 to 1,130 s each on 16 vCPUs (AMD EPYC, Intel Xeon).", "HSE06 single point without a core hole, in VASP, from a semilocal warm-up, 2 runs (144 atoms): 1,657 to 2,198 s each on 16 vCPUs (AMD EPYC).", "HSE06 single point with a core hole, in VASP, from a semilocal warm-up, 4 runs (144 atoms): 2,443 to 3,895 s each on 16 vCPUs (AMD EPYC).", "PBEsol single points without a core hole and with each, in VASP, from a semilocal warm-up, 3 runs (144 atoms): 265 to 583 s each on 16 vCPUs (AMD EPYC).", "PBEsol single point without a core hole, in VASP, from a semilocal warm-up (144 atoms): 177 s on 16 vCPUs (AMD EPYC)."]}